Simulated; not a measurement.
{"fragment": "CH2C(C)CH", "formula": "C4H3", "face": "η₂-CuAl(001)", "about": "Part of a network of reactions for the thermal atomic layer deposition of CuAl on itself. The slab was cut from the crystal at rev-vdW-DF2's lattice (a = 12.064, b = 4.085, c = 6.914 Å), and is 11.3 Å thick, with its lowest 70% of atoms held and Al and Cu outermost. That cell is monoclinic, with β = 124.9°. In rev-vdW-DF2 it had the lowest surface energy of 43 endings of 6 low-index faces that aren't polar, each in its smallest cell, at chemical potentials midway between those of the film's equilibria with its two neighbouring solids. In rev-vdW-DF2's tests of this slab with Cl, CO and an adatom, a finer k-mesh than the energies' moved an energy of adsorption by up to 0.02 eV (1.6%), a wider cell (where the site was the same) by 0.01 eV (1.1%), and more held layers by 0.05 eV (3.6%), where the percentages are of those energies' mean size. The film is taken to be this form of the crystal, though it may grow in another, or be amorphous.", "method": "Plane-wave PAW DFT. rev-vdW-DF2 made the structures and vibrations, from starts that learned potentials proposed, and r²SCAN+rVV10, optB88-vdW and RPBE are single points on those structures. optB88-vdW is close kin to rev-vdW-DF2, so their agreement shows little, and RPBE has no dispersion, so it binds large fragments too weakly. A star marks what is adsorbed. Each fragment is alone in its cell on a clean face, where a film that grows is crowded and rough. Energies are electronic, with no zero-point energy unless they say so. The slab is Al60Cu55, with its lowest 80 atoms held, in a cell of 1.23 nm² by 27.5 Å, with a dipole correction. Its k-mesh is 2×2 shifted for structures and 3×3 shifted for energies, which are extrapolated from a Gaussian smearing of 0.2 eV. Each energy had a search for lower electronic states. rev-vdW-DF2's also tested for a magnet, and the other methods have spin only where it found one. Free molecules and solids were relaxed in rev-vdW-DF2 too, in cells and meshes of their own, and each method has one cutoff for them and the slab. Atoms count as bonded within 1.22 times the sum of their covalent radii plus 0.1 Å, and hollows of different stacking aren't told apart. Wavenumbers are with the slab held still, so by the reduced mass the stretch of a bond to one of its atoms is too low, by up to about half where that atom is much the lighter.", "search": "The learned potential PET-MAD relaxed 112 starts, which were made by docking it at random sites. It then tried 64 changes to the lowest. Another learned potential relaxed 144 more starts. DFT relaxed 3 of the proposed structures.", "known_errors": ["Against 9 binding energies of H, O and small molecules on Ru, Rh and Ir, derived from measurements, the mean absolute error was 0.33 eV (29% of the mean size) in rev-vdW-DF2, 0.49 (43%) in r²SCAN+rVV10, 0.33 (29%) in optB88-vdW and 0.29 (25%) in RPBE. In rev-vdW-DF2, all of them were too strong. RPBE's error is mostly that of NH₃ and two alkanes, which it binds too weakly or not at all. In rev-vdW-DF2, 7 differences between them of over 0.2 eV (0.61 on average) were 25% off, and 100% had the right sign. So rev-vdW-DF2 missed our pass mark (0.2 eV and 25%, with differences under 50% off and 85% right in sign). Trends between faces are barely tested. No measured case had a halogen, a precursor or a large ligand, or was on Mo or a compound.", "A random 75 early fragments were searched again, about three times as hard and from another seed. In rev-vdW-DF2 that found a state over 0.1 eV lower (3% of a mean formation energy) in 6 of them, by at most 0.8 eV. The larger ones among them had had about 50 to 65 starts on PET-MAD, where later ones have 112."], "first_starts_that_became_something_else_on_PET-MAD": {"cyclo[C(CH2)CCH]*": 36, "cyclo[C(CH)CCH2]*": 6, "cyclo[C(C)CH2CH]*": 6}, "formation_energy_eV": {"reaction": "4 CH4(g) → CH2C(C)CH* + 6.5 H2(g)", "rev-vdW-DF2": 5.63, "r²SCAN+rVV10": 6.37, "optB88-vdW": 5.45, "RPBE": 6.87, "range": "1.42 eV, 23% of their mean size (0.92 eV without RPBE)", "signs": "agree"}, "in_rev-vdW-DF2": {"bonded": "C to 2 Al and 2 Cu; C to 1 Al (×2)", "bonds_to_the_slab_Å": {"C1–Al(s)": [1.93, 2.54], "C1–Cu(s)": [1.96, 2.15], "C3–Al(s)": [1.92], "C5–Al(s)": [2.04]}, "own_bonds_Å": {"C1–C2": 1.47, "C2–C3": 1.39, "C3–H4": 1.09, "C2–C5": 1.47, "C5–H6": 1.1, "C5–H7": 1.1}, "bader_charge_e": -2.55, "bader_charges_e": {"C1": -1.21, "C2": -0.04, "C3": -0.75, "H4": 0.01, "C5": -0.56, "H6": 0.01, "H7": -0.0}, "work_function_eV": {"clean": 4.09, "with_it": 4.41}, "d_band_centre_of_the_bonded_atoms_when_clean_eV": -3.59, "largest_move_of_a_slab_atom_Å": 0.47, "poses_and_their_eV_above_it_on_the_structures_mesh": [["C to 2 Al and 2 Cu; C to 1 Al (×2)", 0.0], ["C to 2 Al and 2 Cu; C to 1 Al (×3)", 0.16], ["C to 2 Al and 2 Cu; C to 1 Al (×2); C to 1 Al and 1 Cu", 0.41]], "structure_Å": "C1 0.00 0.00 0.86; C2 -0.16 1.13 1.79; C3 -1.44 1.63 1.99; H4 -1.60 2.46 2.69; C5 1.06 1.86 2.16; H6 0.92 2.64 2.91; H7 1.95 1.24 2.36; Cu(s) 0.01 0.64 -1.19; Cu(s) -1.21 -1.27 -0.02; Al(s) 1.45 -1.12 0.24; Al(s) -2.30 0.98 0.41; Al(s) 1.25 2.62 0.27"}, "run_times": ["a search for a fragment's poses with the learned potential PET-MAD (122 atoms): 1,383 s on 16 vCPUs (Intel Xeon).", "relaxations with a learned potential, and not DFT (122 atoms): 21 s on one shared H100.", "rev-vdW-DF2 relaxation of a slab, 4 runs (115 to 122 atoms): 105 to 152 s each on 16 vCPUs (AMD EPYC, Intel Xeon).", "rev-vdW-DF2 single point on a slab, with a search for lower electronic states, 3 runs (115 to 122 atoms): 61 to 696 s each on 16 vCPUs (AMD EPYC, Intel Xeon).", "r²SCAN+rVV10 single point on a slab, with a search for lower electronic states, 2 runs (115 to 122 atoms): 171 to 192 s each on 16 vCPUs (AMD EPYC).", "optB88-vdW single point on a slab, with a search for lower electronic states, 2 runs (115 to 122 atoms): 70 to 266 s each on 16 vCPUs (AMD EPYC, Intel Xeon).", "RPBE single point on a slab, with a search for lower electronic states, 2 runs (115 to 122 atoms): 43 to 65 s each on 16 vCPUs (AMD EPYC).", "rev-vdW-DF2 force constants of an adsorbate by finite differences in the DFT code, 2 runs (122 atoms): 338 to 1,371 s each on 16 vCPUs (AMD EPYC, Intel Xeon)."]}